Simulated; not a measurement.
{"case": "Se in place of N at the interface of Pt(001) on GaN(0001)", "method": "The results below are calculated by density functional theory, and not measured. Each follows the name of its functional. The learned potential PET-MAD relaxed 97 starting structures. From its lowest and displacements of the best, r²SCAN in our DFT code (PAW, 500 eV, Gaussian smearing of 0.1 eV) relaxed 19 to 0.02 eV/Å on a shifted 4×2 k-mesh, and gave the listed sites' values on 7×4. The slab has a dipole correction. Its two ends are held, at the distance that PET-MAD's relaxation or else the clean cell gave, unless r²SCAN's stress across it was over 0.3 GPa and so reset that. HSE06, also in our DFT code, ran on the whole cell at r²SCAN's structures. Its value is its difference from r²SCAN on 2×2, added to r²SCAN's. Taking that on 2×2 with another shift instead moves the energies and shifts that are given by up to 0.01 eV. For 4 of HSE06's sites our DFT code warned that a state with a gap or unpaired electrons might lie lower, which wasn't pursued. Band edges are the bulk crystal's in the same functional, placed in the cell by the potential at its atoms. For the lower density, only each region's lowest site, and any undistorted rival of a distorted one, were relaxed again by r²SCAN in a wider cell, with spin where they had it and values on 3×3. The meshes leave a change of under about 0.03 eV between the densities unresolved. A site has spin only where a moment is given. Nothing has spin–orbit coupling.", "check_against_measurements": "Too few measurements were found to check this method on compounds: r²SCAN missed 5 measured shifts of the barrier, all but one by hydrogen at an unknown density, by 0.06 eV (root mean square), against 0.14 eV for guessing no change. At contacts on Si and Ge the same method failed its checks of both segregation energies and shifts. No measurement tested a segregation or partition energy at a contact on a compound, which site is lowest, the barriers themselves, or any value in HSE06 or at the lower density.", "numerical_checks": "In 24 cases at contacts, r²SCAN single points in VASP came within 0.08 eV of our DFT code's for one segregation energy each and any shift, and a finer k-mesh moved those by up to 0.04 eV. A longer search found no lower site for that energy but for a form of Se in Si that only a dense sheet can take. A slab thinner by a fifth moved four dopants' energies at one contact by up to 0.07 eV from the semiconductor's interior and 0.13 eV from the metal's.", "limits": "This is one ordered interface at 0 K, with one dopant atom in each cell. It has no steps, dislocations, vacancies, clusters or second phases, which can dominate a real sample, and nothing tests whether so much of the dopant would dissolve.", "interface": "Calculated figures here are r²SCAN's, unless another method is named. Pt (fcc, space group Fm-3m, with a = 3.94 Å before straining) is laid with its (001) face on GaN(0001), and its [1 1 0] direction along the semiconductor's [−2 1 1 0]. The semiconductor has r²SCAN's own lattice, and the contact is strained to fit it, by +1.7% along that direction and −1.1% across it, with a shear strain of 3.1%. This orientation was picked because it fits a small cell, and needn't be the one in which a real film grows. The GaN ends in a plane of 8 Ga. The next plane has 9 Pt, and the one over it 9 Pt. The bonds from the semiconductor to the contact, up to 1.2 times the sum of the covalent radii, are 12 Ga–Pt of 2.46 to 3.04 Å. The slab has 24 Å of the semiconductor under 14 Å of the contact. The contact's far face is held on the strained crystal's sites, and is bare. The clean slab is calculated without spin, though r²SCAN would give the contact moments of up to 0.3 μB an atom, which the real metal lacks. Hydrogen closes 6 of the 8 bonds of the semiconductor's far face, and lone pairs fill the rest. A thick or doped crystal would screen the semiconductor's polarisation, but this slab doesn't, so an electron's energy falls by 0.035 eV for each Å of depth. The learned potential PET-MAD searched over where the contact begins and how the two lie, with single atoms of Pt added or removed, and r²SCAN relaxed 4 of its lowest structures. The lowest of those was taken. Short anneals with that potential then found no lower arrangement of the same atoms. The search may have missed a lower structure, and kept only abrupt ones, so any mixing or further reaction of the two crystals is left out. The structure wasn't compared with a measured one.", "definitions": "The segregation energy is that of the cell with Se on the lowest site found at the interface, less that with it on the lowest found in one side's interior, both in place of N. It is negative where the dopant prefers the interface, which reaches from about 4.7 Å under the boundary to 4.1 Å over it. The boundary is the height at which GaN, below, meets Pt. The energies in sites count from that lowest site at the interface. Every cell is neutral and has one dopant, so in an interior too the dopants form a sheet. Its carriers can pass to the other side, 1 to 2 nm away, so that reference isn't a bulk crystal's at a set Fermi level. The shift is the doped cell's barrier for electrons less the clean cell's, from the electrostatic potential at the deep atoms of each side, so that it includes any band bending in the first 1 to 2 nm. The barrier for holes changes by as much the other way. A barrier lies between the Fermi level and a band edge of bulk GaN, and is negative where the Fermi level is in that band. It wasn't tried in place of Ga or Pt or as an interstitial, where it may lie lower.", "warnings": ["HSE06 had a coarse k-mesh here, on which other contacts' shifts were up to about 0.1 eV off.", "Inside GaN the dopant trades some charge with Pt, which lowers that reference by an amount that depends on its depth and density.", "Some of these results are doubtful; see the notes after them."], "dopant_density_in_1e14_per_cm2": 1.42, "segregation_energy_eV": {"from the interior of GaN": {"r2SCAN": -2.23, "HSE06": -2.42}}, "electron_barrier_shift_eV": {"r2SCAN": -0.22, "HSE06": -0.23}, "lowest_site_at_the_interface": {"relaxed_in": "r2SCAN", "place": "the second atomic layer of GaN", "sort": "in place of N", "height_over_the_boundary_A": -1.7, "neighbours": "4 Ga at 2.34 to 2.38 Å", "replaces_atom": 135}, "barriers_eV": {"r2SCAN": {"clean": {"for electrons": 1.58, "for holes": 0.77}, "doped": {"for electrons": 1.36, "for holes": 0.99}}, "HSE06": {"clean": {"for electrons": 2.04, "for holes": 1.16}, "doped": {"for electrons": 1.81, "for holes": 1.39}}}, "at_a_lower_density_in_r2SCAN": {"dopant_density_in_1e14_per_cm2": 0.71, "segregation_energy_eV": {"from the interior of GaN": -2.02}, "electron_barrier_shift_eV": -0.1, "neighbours_at_the_interface": "4 Ga at 2.36 to 2.42 Å"}, "sites": [{"relaxed_in": "r2SCAN", "place": "the interior of GaN", "sort": "in place of N", "height_over_the_boundary_A": -12.3, "neighbours": "4 Ga at 2.30 to 2.33 Å", "replaces_atom": 74, "counts_as_the_interface": false, "energy_eV": {"r2SCAN": 2.23, "HSE06": 2.42}, "raises_the_upper_ends_levels_against_the_lowers_by_eV": {"r2SCAN": 1.39}}, {"relaxed_in": "r2SCAN", "place": "the sixth atomic layer of GaN", "sort": "in place of N", "height_over_the_boundary_A": -7.1, "neighbours": "4 Ga at 2.30 to 2.33 Å", "replaces_atom": 138, "counts_as_the_interface": false, "energy_eV": {"r2SCAN": 1.62}, "raises_the_upper_ends_levels_against_the_lowers_by_eV": {"r2SCAN": 1.15}}, {"relaxed_in": "r2SCAN", "place": "the fourth atomic layer of GaN", "sort": "in place of N", "height_over_the_boundary_A": -4.5, "neighbours": "4 Ga at 2.30 to 2.33 Å", "replaces_atom": 134, "counts_as_the_interface": true, "energy_eV": {"r2SCAN": 1.16, "HSE06": 1.25}, "electron_barrier_shift_eV": {"r2SCAN": -0.8, "HSE06": -0.86}}, {"relaxed_in": "r2SCAN", "place": "the second atomic layer of GaN", "sort": "in place of N", "height_over_the_boundary_A": -1.7, "neighbours": "4 Ga at 2.31 to 2.41 Å", "replaces_atom": 153, "largest_move_of_another_atom_A": 0.6, "counts_as_the_interface": true, "energy_eV": {"r2SCAN": 0.05}, "electron_barrier_shift_eV": {"r2SCAN": -0.21}}, {"relaxed_in": "r2SCAN", "place": "the second atomic layer of GaN", "sort": "in place of N", "height_over_the_boundary_A": -1.7, "neighbours": "4 Ga at 2.31 to 2.40 Å", "replaces_atom": 159, "counts_as_the_interface": true, "energy_eV": {"r2SCAN": 0.03}, "electron_barrier_shift_eV": {"r2SCAN": -0.22}}, {"relaxed_in": "r2SCAN", "place": "the second atomic layer of GaN", "sort": "in place of N", "height_over_the_boundary_A": -1.7, "neighbours": "4 Ga at 2.34 to 2.38 Å", "replaces_atom": 135, "counts_as_the_interface": true, "energy_eV": {"r2SCAN": 0.0, "HSE06": 0.0}, "electron_barrier_shift_eV": {"r2SCAN": -0.22, "HSE06": -0.23}}, {"relaxed_in": "r2SCAN", "place": "the second atomic layer of GaN", "sort": "in place of N", "height_over_the_boundary_A": -1.7, "neighbours": "4 Ga at 2.33 to 2.38 Å", "replaces_atom": 129, "counts_as_the_interface": true, "energy_eV": {"r2SCAN": 0.02, "HSE06": 0.01}, "electron_barrier_shift_eV": {"r2SCAN": -0.22, "HSE06": -0.24}}], "change_in_an_electrons_potential_energy": {"about": "In r²SCAN, with the dopant on that lowest site: the median over the other atoms in slices of 4 Å, against the deep atoms of GaN.", "height_over_the_boundary_A": [-25, -22, -18, -14, -10, -6, -2, 2, 6, 10, 14], "eV": [0.0, 0.0, 0.0, 0.0, 0.0, 0.0, 0.09, 0.22, 0.22, 0.22, 0.22]}, "structures": {"about": "Cartesian positions in Å, both relaxed in r²SCAN. The doped one has the lowest site at the interface, and began from PET-MAD's relaxed structure. Atoms count from 1.", "cell": [[-6.3657, 0.0, 0.0], [3.1829, -11.0258, 0.0], [0.0, 0.0, 54.1248]], "boundary_z": 32.68, "held_atoms": [1, 2, 9, 10, 17, 18, 25, 26, 33, 34, 41, 42, 49, 50, 57, 58, 65, 66, 67, 68, 69, 70, 197, 198, 202, 203, 207, 208, 212, 213, 217, 218, 222, 223, 227, 228, 232, 233, 237, 238], "clean": ["Ga -1.649 -8.306 8.101", "N -3.176 -9.184 7.463", "Ga -1.585 -8.269 13.302", "N -1.578 -8.264 10.058", "Ga -3.175 -9.188 10.697", "N -3.175 -9.186 12.650", "N -1.583 -8.268 15.248", "Ga -3.174 -9.186 15.897", "Ga -3.176 -5.510 8.145", "N 1.597 -6.432 7.519", "Ga -3.175 -5.511 13.305", "N -3.175 -5.512 10.062", "Ga 1.591 -6.435 10.714", "N 1.600 -6.430 12.658", "N -3.174 -5.511 15.250", "Ga 1.600 -6.430 15.896", "Ga -4.839 -2.793 8.101", "N 0.007 -3.677 7.460", "Ga -4.768 -2.756 13.302", "N -4.759 -2.751 10.058", "Ga 0.008 -3.673 10.696", "N 0.008 -3.673 12.649", "N -4.766 -2.755 15.248", "Ga 0.009 -3.673 15.897", "Ga 1.663 -8.306 8.101", "N 0.007 -9.188 7.520", "Ga 1.601 -8.269 13.302", "N 1.593 -8.264 10.058", "Ga 0.008 -9.176 10.714", "N 0.008 -9.187 12.657", "N 1.600 -8.268 15.248", "Ga 0.009 -9.186 15.896", "Ga 0.007 -5.437 8.101", "N -1.583 -6.432 7.519", "Ga 0.008 -5.509 13.302", "N 0.008 -5.519 10.058", "Ga -1.575 -6.435 10.714", "N -1.584 -6.430 12.658", "N 0.009 -5.511 15.248", "Ga -1.582 -6.430 15.896", "Ga -1.513 -2.793 8.100", "N -3.176 -3.670 7.521", "Ga -1.582 -2.756 13.302", "N -1.592 -2.751 10.058", "Ga -3.175 -3.664 10.714", "N -3.175 -3.675 12.658", "N -1.582 -2.755 15.248", "Ga -3.174 -3.673 15.896", "Ga -3.176 -0.007 8.143", "N -4.768 -0.919 7.519", "Ga 0.008 -11.024 13.306", "N 0.008 -11.022 10.061", "Ga -4.771 -0.923 10.715", "N -4.765 -0.917 12.658", "N 0.009 -11.024 15.250", "Ga -4.766 -0.917 15.896", "Ga -3.176 -10.942 8.103", "N -1.583 -0.919 7.519", "Ga -3.175 -11.022 13.302", "N -6.358 -0.009 10.060", "Ga -1.580 -0.923 10.715", "N -1.584 -0.917 12.658", "N -3.174 -11.023 15.248", "Ga -1.582 -0.917 15.896", "H 1.614 -6.422 6.500", "H 0.007 -9.207 6.501", "H -1.600 -6.422 6.501", "H -3.176 -3.690 6.503", "H -4.783 -0.908 6.500", "H -1.569 -0.908 6.500", "Ga -1.582 -8.267 18.490", "N -3.174 -9.186 17.842", "Ga -1.581 -8.267 23.675", "N -1.582 -8.267 20.436", "Ga -3.173 -9.186 21.083", "N -3.173 -9.186 23.029", "Ga -3.174 -5.511 18.489", "N 1.601 -6.430 17.842", "Ga -3.173 -5.510 23.675", "N -3.173 -5.510 20.435", "Ga 1.601 -6.429 21.083", "N 1.601 -6.429 23.029", "Ga -4.765 -2.754 18.490", "N 0.009 -3.673 17.842", "Ga -4.764 -2.754 23.676", "N -4.765 -2.754 20.436", "Ga 0.010 -3.673 21.083", "N 0.010 -3.673 23.029", "Ga 1.601 -8.267 18.490", "N 0.009 -9.186 17.842", "Ga 1.601 -8.267 23.677", "N 1.601 -8.267 20.436", "Ga 0.010 -9.186 21.083", "N 0.010 -9.186 23.029", "Ga 0.009 -5.511 18.490", "N -1.582 -6.430 17.842", "Ga 0.010 -5.510 23.677", "N 0.010 -5.510 20.435", "Ga -1.582 -6.429 21.083", "N -1.581 -6.429 23.029", "Ga -1.582 -2.754 18.490", "N -3.174 -3.673 17.842", "Ga -1.581 -2.754 23.677", "N -1.582 -2.754 20.436", "Ga -3.173 -3.673 21.083", "N -3.173 -3.672 23.029", "Ga 0.009 -11.024 18.489", "N -4.765 -0.917 17.842", "Ga 0.010 -11.023 23.676", "N 0.010 -11.023 20.435", "Ga -4.765 -0.916 21.083", "N -4.764 -0.916 23.029", "Ga -3.174 -11.024 18.490", "N -1.582 -0.917 17.842", "Ga -3.173 -11.023 23.677", "N -3.173 -11.023 20.436", "Ga -1.582 -0.916 21.083", "N -1.581 -0.916 23.029", "Ga -1.578 -8.263 28.872", "N -1.581 -8.267 25.621", "Ga -3.171 -9.185 26.271", "N -3.170 -9.183 28.218", "N -1.579 -8.266 30.824", "Ga -3.178 -9.185 31.473", "Ga -3.167 -5.508 28.869", "N -3.173 -5.510 25.620", "Ga 1.603 -6.428 26.270", "N 1.604 -6.426 28.217", "N -3.170 -5.511 30.820", "Ga 1.592 -6.430 31.453", "Ga -4.758 -2.753 28.869", "N -4.764 -2.753 25.622", "Ga 0.011 -3.672 26.271", "N 0.013 -3.671 28.217", "N -4.758 -2.753 30.820", "Ga 0.006 -3.675 31.456", "Ga 1.599 -8.267 28.858", "N 1.602 -8.267 25.624", "Ga 0.009 -9.186 26.270", "N 0.007 -9.187 28.215", "N 1.591 -8.265 30.801", "Ga 0.012 -9.177 31.518", "Ga 0.006 -5.512 28.859", "N 0.010 -5.510 25.623", "Ga -1.582 -6.430 26.268", "N -1.583 -6.431 28.213", "N 0.000 -5.513 30.800", "Ga -1.574 -6.417 31.553", "Ga -1.584 -2.756 28.863", "N -1.581 -2.754 25.623", "Ga -3.173 -3.673 26.269", "N -3.172 -3.674 28.214", "N -1.585 -2.761 30.807", "Ga -3.156 -3.676 31.552", "Ga 0.010 -11.022 28.869", "N 0.010 -11.023 25.622", "Ga -4.763 -0.917 26.271", "N -4.762 -0.917 28.217", "N -3.171 -0.002 30.818", "Ga -4.757 -0.920 31.513", "Ga -3.171 -11.023 28.862", "N -3.172 -11.023 25.624", "Ga -1.581 -0.916 26.271", "N -1.581 -0.916 28.217", "N -3.174 -11.019 30.809", "Ga -1.581 -0.917 31.478", "Pt -5.027 -0.096 33.865", "Pt -3.083 -0.698 35.826", "Pt -1.148 -1.300 37.790", "Pt 0.633 -9.864 33.857", "Pt 2.572 -10.491 35.839", "Pt -5.024 -0.087 37.796", "Pt -3.259 -8.671 33.889", "Pt -1.310 -9.264 35.825", "Pt 0.619 -9.868 37.797", "Pt -3.611 -2.535 33.824", "Pt -1.676 -3.153 35.820", "Pt 0.269 -3.755 37.783", "Pt -5.552 -1.917 35.837", "Pt -3.612 -2.536 37.802", "Pt -2.194 -4.971 33.781", "Pt -0.267 -5.597 35.822", "Pt 1.691 -6.206 37.783", "Pt 0.285 -3.756 33.900", "Pt -4.130 -4.365 35.827", "Pt -2.202 -4.977 37.805", "Pt -0.780 -7.414 33.814", "Pt 1.151 -8.040 35.834", "Pt -3.257 -8.658 37.789", "Pt 1.698 -6.214 33.901", "Pt -2.718 -6.809 35.821", "Pt -0.793 -7.417 37.802", "Pt -1.132 -1.297 33.884", "Pt -5.579 -1.917 39.753", "Pt -3.666 -2.515 41.731", "Pt -1.760 -3.114 43.702", "Pt 0.139 -3.714 45.656", "Pt -4.325 -4.312 47.625", "Pt -3.101 -0.685 39.761", "Pt -1.191 -1.286 41.730", "Pt -5.650 -1.890 43.699", "Pt -3.751 -2.489 45.656", "Pt -1.849 -3.087 47.625", "Pt 2.557 -10.487 39.753", "Pt -5.079 -0.067 41.729", "Pt -3.175 -0.665 43.702", "Pt -1.275 -1.264 45.656", "Pt -5.739 -1.862 47.625", "Pt -4.165 -4.368 39.757", "Pt -2.252 -4.964 41.733", "Pt -0.346 -5.565 43.701", "Pt 1.554 -6.164 45.656", "Pt -2.910 -6.763 47.625", "Pt -1.687 -3.132 39.764", "Pt 0.224 -3.738 41.731", "Pt -4.236 -4.341 43.700", "Pt -2.336 -4.939 45.656", "Pt -0.435 -5.538 47.625", "Pt -2.748 -6.815 39.761", "Pt -0.837 -7.413 41.732", "Pt 1.069 -8.016 43.700", "Pt -3.397 -8.615 45.656", "Pt -1.496 -9.213 47.625", "Pt -0.271 -5.580 39.762", "Pt 1.640 -6.192 41.731", "Pt -2.821 -6.793 43.701", "Pt -0.922 -7.389 45.656", "Pt 0.980 -7.988 47.625", "Pt -1.333 -9.262 39.760", "Pt 0.578 -9.862 41.730", "Pt 2.484 -10.466 43.699", "Pt -5.166 -0.039 45.656", "Pt -3.264 -0.637 47.625", "Pt 1.143 -8.031 39.757", "Pt -3.310 -8.644 41.729", "Pt -1.406 -9.242 43.702", "Pt 0.493 -9.840 45.656", "Pt 2.395 -10.438 47.625"], "doped": ["Ga -1.649 -8.306 7.979", "N -3.176 -9.184 7.341", "Ga -1.599 -8.277 13.180", "N -1.584 -8.268 9.937", "Ga -3.183 -9.192 10.575", "N -3.188 -9.195 12.528", "N -1.603 -8.280 15.127", "Ga -3.195 -9.199 15.775", "Ga -3.176 -5.510 8.023", "N 1.597 -6.432 7.397", "Ga -3.189 -5.520 13.184", "N -3.182 -5.516 9.940", "Ga 1.583 -6.440 10.592", "N 1.587 -6.438 12.536", "N -3.194 -5.523 15.129", "Ga 1.579 -6.442 15.775", "Ga -4.839 -2.793 7.978", "N 0.007 -3.677 7.338", "Ga -4.782 -2.764 13.181", "N -4.765 -2.755 9.936", "Ga 0.000 -3.678 10.574", "N -0.005 -3.681 12.527", "N -4.786 -2.767 15.127", "Ga -0.012 -3.686 15.776", "Ga 1.663 -8.306 7.978", "N 0.007 -9.188 7.398", "Ga 1.587 -8.277 13.180", "N 1.586 -8.268 9.936", "Ga 0.001 -9.180 10.592", "N -0.005 -9.196 12.535", "N 1.580 -8.280 15.127", "Ga -0.012 -9.198 15.775", "Ga 0.007 -5.437 7.978", "N -1.583 -6.432 7.397", "Ga -0.006 -5.517 13.180", "N 0.001 -5.523 9.936", "Ga -1.583 -6.440 10.593", "N -1.597 -6.438 12.536", "N -0.011 -5.523 15.127", "Ga -1.603 -6.442 15.775", "Ga -1.513 -2.793 7.978", "N -3.176 -3.670 7.399", "Ga -1.596 -2.764 13.181", "N -1.599 -2.755 9.936", "Ga -3.182 -3.668 10.593", "N -3.188 -3.683 12.536", "N -1.602 -2.767 15.127", "Ga -3.195 -3.685 15.775", "Ga -3.176 -0.007 8.021", "N -4.768 -0.919 7.396", "Ga -0.006 -11.033 13.184", "N 0.001 -11.026 9.939", "Ga -4.778 -0.927 10.593", "N -4.778 -0.925 12.536", "N -0.011 -11.036 15.129", "Ga -4.787 -0.929 15.775", "Ga -3.176 -10.942 7.981", "N -1.583 -0.919 7.396", "Ga -3.189 -11.030 13.180", "N -6.365 -0.014 9.938", "Ga -1.587 -0.927 10.593", "N -1.598 -0.925 12.536", "N -3.194 -11.036 15.127", "Ga -1.603 -0.929 15.776", "H 1.614 -6.422 6.378", "H 0.007 -9.206 6.379", "H -1.600 -6.422 6.378", "H -3.176 -3.690 6.381", "H -4.783 -0.908 6.378", "H -1.569 -0.908 6.378", "Ga -1.609 -8.284 18.368", "N -3.200 -9.202 17.721", "Ga -1.621 -8.293 23.560", "N -1.615 -8.288 20.314", "Ga -3.207 -9.206 20.964", "N -3.213 -9.209 22.910", "Ga -3.201 -5.527 18.368", "N 1.574 -6.446 17.721", "Ga -3.212 -5.540 23.551", "N -3.206 -5.530 20.314", "Ga 1.567 -6.451 20.960", "N 1.562 -6.455 22.905", "Ga -4.792 -2.770 18.370", "N -0.017 -3.689 17.722", "Ga -4.805 -2.778 23.562", "N -4.798 -2.773 20.316", "Ga -0.023 -3.693 20.963", "N -0.028 -3.697 22.910", "Ga 1.574 -8.284 18.368", "N -0.017 -9.202 17.720", "Ga 1.561 -8.290 23.562", "N 1.568 -8.288 20.314", "Ga -0.024 -9.205 20.964", "N -0.029 -9.209 22.909", "Ga -0.018 -5.527 18.368", "N -1.609 -6.446 17.721", "Ga -0.031 -5.540 23.551", "N -0.023 -5.530 20.314", "Ga -1.615 -6.451 20.960", "N -1.621 -6.457 22.904", "Ga -1.609 -2.771 18.369", "N -3.200 -3.689 17.721", "Ga -1.622 -2.772 23.546", "N -1.615 -2.775 20.316", "Ga -3.208 -3.693 20.963", "N -3.214 -3.697 22.910", "Ga -0.019 -11.040 18.369", "N -4.792 -0.933 17.721", "Ga -0.025 -11.045 23.557", "N -0.025 -11.043 20.315", "Ga -4.798 -0.936 20.967", "N -4.804 -0.939 22.916", "Ga -3.200 -11.040 18.369", "N -1.609 -0.933 17.722", "Ga -3.218 -11.045 23.559", "N -3.205 -11.043 20.315", "Ga -1.615 -0.935 20.959", "N -1.621 -0.937 22.902", "Ga -1.628 -8.306 28.768", "N -1.627 -8.300 25.505", "Ga -3.222 -9.209 26.162", "N -3.228 -9.210 28.104", "N -1.630 -8.363 30.710", "Ga -3.287 -9.152 31.393", "Ga -3.216 -5.551 28.775", "N -3.215 -5.548 25.495", "Ga 1.554 -6.452 26.160", "N 1.548 -6.445 28.104", "N -3.192 -5.618 30.714", "Ga 1.537 -6.448 31.394", "Ga -4.815 -2.786 28.504", "N -4.810 -2.780 25.519", "Ga -0.059 -3.714 26.125", "N -0.070 -3.718 28.072", "Se -4.855 -2.762 30.880", "Ga -0.366 -3.963 31.672", "Ga 1.544 -8.285 28.751", "N 1.555 -8.289 25.508", "Ga -0.034 -9.212 26.161", "N -0.038 -9.219 28.102", "N 1.532 -8.245 30.683", "Ga 0.009 -9.144 31.480", "Ga -0.052 -5.547 28.774", "N -0.039 -5.547 25.494", "Ga -1.628 -6.467 26.160", "N -1.632 -6.469 28.102", "N -0.087 -5.614 30.711", "Ga -1.630 -6.578 31.478", "Ga -1.637 -2.801 28.814", "N -1.628 -2.772 25.488", "Ga -3.198 -3.715 26.125", "N -3.198 -3.721 28.072", "N -1.660 -2.819 30.761", "Ga -2.998 -3.932 31.687", "Ga -0.033 -11.042 28.794", "N -0.024 -11.048 25.503", "Ga -4.809 -0.915 26.131", "N -4.814 -0.911 28.082", "N -3.177 0.035 30.743", "Ga -4.828 -0.508 31.579", "Ga -3.233 -11.041 28.776", "N -3.230 -11.047 25.506", "Ga -1.629 -0.948 26.179", "N -1.635 -0.962 28.136", "N -3.284 -10.979 30.717", "Ga -1.633 -0.960 31.464", "Pt -4.898 -0.088 33.932", "Pt -2.940 -0.700 35.835", "Pt -1.024 -1.312 37.793", "Pt 0.779 -9.913 33.790", "Pt 2.693 -10.489 35.828", "Pt -4.908 -0.083 37.787", "Pt -3.112 -8.701 33.811", "Pt -1.172 -9.251 35.815", "Pt 0.742 -9.875 37.788", "Pt -3.437 -2.568 33.905", "Pt -1.520 -3.195 35.823", "Pt 0.386 -3.796 37.771", "Pt -5.428 -1.931 35.856", "Pt -3.486 -2.566 37.781", "Pt -1.984 -5.038 33.681", "Pt -0.114 -5.664 35.799", "Pt 1.821 -6.242 37.770", "Pt 0.468 -3.790 33.958", "Pt -3.963 -4.434 35.823", "Pt -2.077 -5.021 37.796", "Pt -0.611 -7.484 33.716", "Pt 1.304 -8.066 35.784", "Pt -3.141 -8.667 37.790", "Pt 1.870 -6.251 33.829", "Pt -2.564 -6.842 35.767", "Pt -0.665 -7.435 37.788", "Pt -0.997 -1.318 33.847", "Pt -5.483 -1.935 39.733", "Pt -3.614 -2.524 41.717", "Pt -1.740 -3.113 43.698", "Pt 0.139 -3.714 45.656", "Pt -4.325 -4.312 47.625", "Pt -3.011 -0.700 39.744", "Pt -1.137 -1.297 41.720", "Pt -5.631 -1.894 43.697", "Pt -3.751 -2.489 45.656", "Pt -1.849 -3.087 47.625", "Pt 2.649 -10.499 39.755", "Pt -5.023 -0.081 41.719", "Pt -3.155 -0.671 43.699", "Pt -1.275 -1.264 45.656", "Pt -5.739 -1.862 47.625", "Pt -4.080 -4.389 39.739", "Pt -2.204 -4.966 41.728", "Pt -0.327 -5.564 43.702", "Pt 1.554 -6.164 45.656", "Pt -2.910 -6.763 47.625", "Pt -1.599 -3.153 39.751", "Pt 0.273 -3.745 41.724", "Pt -4.215 -4.339 43.699", "Pt -2.336 -4.939 45.656", "Pt -0.435 -5.538 47.625", "Pt -2.658 -6.832 39.765", "Pt -0.783 -7.420 41.735", "Pt 1.090 -8.019 43.701", "Pt -3.397 -8.615 45.656", "Pt -1.496 -9.213 47.625", "Pt -0.184 -5.602 39.760", "Pt 1.690 -6.195 41.734", "Pt -2.800 -6.794 43.699", "Pt -0.922 -7.389 45.656", "Pt 0.980 -7.988 47.625", "Pt -1.239 -9.268 39.755", "Pt 0.631 -9.874 41.726", "Pt 2.503 -10.471 43.696", "Pt -5.166 -0.039 45.656", "Pt -3.264 -0.637 47.625", "Pt 1.236 -8.042 39.758", "Pt -3.256 -8.654 41.730", "Pt -1.385 -9.249 43.700", "Pt 0.493 -9.840 45.656", "Pt 2.395 -10.438 47.625"]}, "notes_on_the_results": {"warnings": ["The clean cell has a built-in field, so its band edges are followed to the boundary, and in r²SCAN its barriers change by 0.03 eV for each Å by which that is placed differently.", "In r²SCAN a site about halfway to the interior of GaN differs from the like site there by −0.61 eV, so that reference depends on its depth or its neighbours.", "In r²SCAN the segregation energy from GaN changes by +0.21 eV at the lower density, so the main value isn't a lone dopant's."]}, "run_times": ["r²SCAN relaxation in our DFT code, 22 runs (238 atoms): 764 to 1,778 s each on 16 vCPUs (AMD EPYC).", "search of the dopant's sites with the learned potential PET-MAD (238 atoms): 338 s on 16 vCPUs (Intel Xeon).", "r²SCAN single point in our DFT code, 11 runs (238 atoms): 716 to 2,087 s each on 32 vCPUs (AMD EPYC).", "HSE06 single point in our DFT code, 10 runs (238 atoms): 477 to 661 s each on 32 vCPUs (AMD EPYC).", "r²SCAN single point in our DFT code, 10 runs (238 atoms): 238 to 347 s each on 16 vCPUs (AMD EPYC).", "r²SCAN relaxation in our DFT code, 3 runs (476 atoms): 587 to 1,644 s each on 32 vCPUs (AMD EPYC).", "r²SCAN single point in our DFT code, 3 runs (476 atoms): 1,000 to 1,296 s each on 60 vCPUs (Intel Xeon).", "r²SCAN band edges of a bulk crystal in our DFT code, 2 runs (4 atoms): 7 to 9 s each on 16 vCPUs (AMD EPYC).", "HSE06 band edges of a bulk crystal in our DFT code (4 atoms): 11 s on 16 vCPUs (AMD EPYC)."]}